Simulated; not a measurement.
{"formula": "K3Ag2CrF9", "space_group": "P-3m1", "property": "relaxed structure and formation energy", "method": {"name": "r²SCAN+U (U = 1 eV on Cr)", "program": "dft", "known_error": "On oxides and halides with a U in our tests, it missed measured formation enthalpies by 0.03 eV per atom and volumes by 1% on average. Its competing phases and elements may have used any of our builds. Put on one zero, their energies agreed within 0.13 meV per atom in nine of ten, but about one magnetic run in fifty ended in another state."}, "notes": ["A learned potential took the relaxation's first steps, and DFT finished it. No distortion of lower symmetry was looked for, except any that an order of spins or orbitals brings, so the crystal may be unstable against one.", "The hull is built from a list of measured and predicted phases of these elements, in the same method. Most of those were relaxed by a learned potential and then loosely by DFT, which in a few left the potential's cell as it was.", "The energies of the metals with a U, and of O₂, F₂ and Cl₂, each have a shift that is fitted to measured formation enthalpies.", "In our tests on fluorides of Cr and Co, the method favoured the metal's higher valence by about 0.2 eV per metal atom, which bears on the energy above the hull.", "The states at the Fermi level are averaged over about 0.1 eV.", "A label such as K1 counts that element's sites, in the structure's order.", "The formation energy is relative to bcc K, fcc Ag, Cr's fitted energy and F₂'s fitted energy.", "Our list of phases has no other structure of this formula, so none was compared.", "r²SCAN+U can choose the wrong magnetic order, or give one to a crystal that really has none."], "caution": "Some of these results are doubtful; see the notes after them.", "structure": {"cell": {"a": 6.057, "c": 7.396}, "sites": [["K", "1a", 0, 0, 0], ["K", "2d", "1/3", "2/3", 0.302], ["Ag", "2d", "1/3", "2/3", 0.8185], ["Cr", "1b", 0, 0, 0.5], ["F", "3e", 0.5, 0, 0], ["F", "6i", 0.1487, 0.8513, 0.6494]], "relaxed_in": "r²SCAN+U (U = 1 eV on Cr)", "before_relaxation": {"source": "a calculated one from the Alexandria database", "space_group": "P-3m1", "cell": {"a": 6.17, "c": 7.554}, "sites": [["K", "1a", 0, 0, 0], ["K", "2d", "1/3", "2/3", 0.3012], ["Ag", "2d", "1/3", "2/3", 0.8197], ["Cr", "1b", 0, 0, 0.5], ["F", "3e", 0.5, 0, 0], ["F", "6i", 0.149, 0.851, 0.6494]]}}, "values": {"formation_energy_eV_per_atom": -2.492, "energy_above_hull_meV_per_atom": 22, "band_gap_eV": 0.0, "states_at_fermi_level_per_eV_per_atom": 0.19, "unenhanced_sommerfeld_coefficient_mJ_per_K2_per_mol_of_atoms": 0.44, "density_g_per_cm3": 3.93, "volume_Å3_per_atom": 15.66, "magnetic_order": "ferromagnetic", "kind_of_order_is_decided_in_this_method": true, "net_moment_μB_per_formula_unit": 4.0, "dimensions_of_bonding": 3, "is_polar": false, "nearest_neighbours_Å": {"Cr–F": 1.91, "Ag–F": 2.2, "K–F": 2.84}, "neighbours": {"K1": "12 F at 3.03 Å [KF₁₂ cuboctahedron]", "K2": "12 F (3 at 2.84, 6 at 3.06 and 3 at 3.22 Å) [KF₁₂ cuboctahedron]", "Ag": "6 F (3 at 2.20 and 3 at 2.31 Å) [AgF₆ octahedron, angles 87 to 93°]", "Cr": "6 F at 1.91 Å [CrF₆ octahedron]", "F1": "2 Ag at 2.20 Å (180° apart) and 4 K (2 at 2.84 and 2 at 3.03 Å)", "F2": "1 Cr at 1.91 Å, 1 Ag at 2.31 Å (Cr–F–Ag 178°) and 4 K (1 at 3.03, 2 at 3.06 and 1 at 3.22 Å)"}, "shortest_distances_of_other_pairs_Å": {"K–Ag": 3.58, "K–Cr": 3.7}, "lowest_mixture_of_other_formulas": [{"formula": "K2CrF5", "space_group": "Pnma", "share_of_atoms": 0.533, "formation_energy_eV_per_atom": -3.136, "structure_is_by_analogy": true}, {"formula": "KAgF3", "space_group": "Pnma", "share_of_atoms": 0.333, "formation_energy_eV_per_atom": -2.057, "structure_is_from": "the Materials Project"}, {"formula": "AgF", "space_group": "P6_3/mmc", "share_of_atoms": 0.133, "formation_energy_eV_per_atom": -1.169, "structure_is_from": "our own calculations"}], "energy_above_that_mixture_meV_per_atom": 22}, "notes_on_the_results": {"notes": ["Through its 6 F, Ag shares corners with 3 Ag (Ag–F–Ag 180°) and 3 Cr. Through its 6 F, Cr shares corners with 6 Ag. That count leaves out K.", "The AgF in the mixture lies 20 meV per atom below a measured form, which is in space group Fm-3m (COD 9008598).", "The Cr ions lie on a symmetry axis and, by a rough count from the net moment, may have their d level partly filled. Uniform strains that split it led to no clearly lower state, but no run started from a Jahn–Teller distortion that alternates from ion to ion. So r²SCAN+U could have missed a gap that needs such a distortion, or an order of the orbitals or charges.", "Occupations of the d shells' natural orbitals, out of 1 for each spin, with U = 1 eV on Cr: Cr, majority 0.98 × 3, 0.25 × 2 and minority 0.19 × 2, 0.09 × 3.", "The electrons with a U may settle in several states, and this is the lowest that a search found in this cell.", "Its Fermi level lies about 0.2 eV below a gap of about 2.7 eV, with 1 hole between them for every 15 atoms.", "The crystal comes out as a metal with its U, which suits insulators: a U favours moments, and an order of charges or orbitals that would open a gap can be missed."]}, "run_times": {"relaxation_and_ground_state": ["The learned potential PET-OMat, first guess at the structure, which DFT may not use (15 atoms): 10 s on 4 vCPUs (Intel Xeon).", "r²SCAN+U single point, 12 runs (15 atoms, spin-polarised): from 10 s (18 k-points, light settings) to 28 s (144 k-points, light settings) on 4 vCPUs (Intel Xeon), summing to 4.3 min.", "r²SCAN+U single point, 12 runs (spin-polarised): from 7 s (30 atoms, 50 k-points, light settings) to 61 s (30 atoms, 243 k-points) on 16 vCPUs, summing to 4.4 min.", "r²SCAN+U search for the lowest filling of the orbitals, 2 runs (15 atoms, 18 k-points, spin-polarised, light settings): 23 to 41 s each on 4 vCPUs (Intel Xeon).", "r²SCAN+U relaxation (15 atoms, 144 k-points, spin-polarised, 7 steps): 26 s on 16 vCPUs (Intel Xeon).", "r²SCAN+U single point, 2 runs (15 atoms, 100 k-points, light settings): 27 s and 57 s (spin-polarised) on 4 vCPUs (Intel Xeon).", "r²SCAN+U single point with band energies, 3 runs (15 atoms, 486 k-points, spin-polarised): from 14 s (bands at 117 k-points) to 34 s (bands at 42 k-points) on 16 vCPUs, summing to 75 s.", "Together these used 2.1 vCPU-hours."]}}